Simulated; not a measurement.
{"formula": "CsHgBr2F", "space_group": "P2_1/m", "property": "orbital make-up of the electronic states", "method": {"name": "r²SCAN+rVV10, with Löwdin's projections of the states", "program": "our DFT code", "known_error": "In our tests on 61 crystals, our DFT code and VASP agreed within 0.05 eV on a centre and 1 point on a share nine times in ten, but another choice of orbitals often changes a share by 10 to 60% of itself, and typically moves a centre by 0.1 eV, or by 0.3 for an early metal's d and 0.7 for a metal's p."}, "notes": ["Our DFT code projects the states on free atoms' orbitals, made orthogonal by Löwdin's method, and our own script averages over energy, so counts and shares are approximate.", "A shell's centre is the mean energy of the middle 80% of its filled states, over all its element's atoms, and its marks are the means around their 10% and 90% points. Its count includes its share of the bonds, so a formally empty shell has one too.", "What a shell has below the lowest energy that is counted, as in the 2s bands of N, O and F, is left out, so its count can be short.", "Energies are from the valence-band top, and states are counted down to −12 eV, or −17 for Cs 5p and Hg 5d. A shell may have gaps between its marks, so its centre is a mean and needn't be a level. Weight in a distant band can pull a mark far out, and the centre too.", "The shares of the highest filled and the lowest empty state are means over any states that are degenerate with them. Those within 0.3 eV can differ, since a flatter band nearby can outweigh that state.", "The empty d shell of Cs isn't projected on, so the other atoms' shares take in part of that weight.", "These states are calculated without spin–orbit coupling, which would split Br 4p, Cs 5p and Hg 5d.", "The remaining notes are on the crystal's structure and ground state.", "The gap of a halide in r²SCAN+rVV10 is typically 25 to 35% too narrow, by our tests."], "caution": "Some of these results are doubtful; see the notes after them.", "structure": {"cell": {"a": 7.562, "b": 4.749, "c": 8.557, "beta": 103.81}, "sites": [["Cs", "2e", 0.1113, 0.25, 0.3225], ["Hg", "2e", 0.3911, 0.25, 0.7923], ["Br", "2e", 0.6141, 0.25, 0.3906], ["Br", "2e", 0.7143, 0.25, 0.9612], ["F", "2e", 0.1048, 0.25, 0.6988]], "relaxed_in": "r²SCAN+rVV10", "starting_structure": "a calculated one from the Alexandria database"}, "values": {"filled_shells": {"Cs 5p": {"electrons_per_atom": 6.0, "centre_eV": -6.28, "lower_mark_eV": -6.6, "upper_mark_eV": -5.3}, "Hg 5d": {"electrons_per_atom": 9.9, "centre_eV": -5.45, "lower_mark_eV": -6.1, "upper_mark_eV": -3.8}, "Br 4p": {"electrons_per_atom": 5.6, "centre_eV": -1.38, "lower_mark_eV": -3.8, "upper_mark_eV": -0.3}, "F 2p": {"electrons_per_atom": 5.7, "centre_eV": -2.54, "lower_mark_eV": -5.2, "upper_mark_eV": -1.5}}, "shares_within_0.3_eV_of_the_valence_band_top_percent": {"Br 4p": 81, "Hg 5d": 9, "F 2p": 8, "the rest": 2}, "shares_within_0.3_eV_of_the_conduction_band_bottom_percent": {"Br 4p": 20, "F 2p": 8, "Hg 5d": 3, "the rest": 69}, "shares_of_the_highest_filled_state_percent": {"Br 4p": 86, "Hg 5d": 7, "F 2p": 6, "the rest": 1}, "shares_of_the_lowest_empty_state_percent": {"Br 4p": 17, "F 2p": 8, "Hg 5d": 3, "the rest": 72}}, "ground_state": {"method": "r²SCAN+rVV10", "program": "our DFT code", "energy_above_hull_meV_per_atom": 10, "magnetic_order": "none"}, "notes_on_the_results": {"notes": ["The highest energy at which Cs 5p holds most of the states is −6.01 eV, with no empty range between that and the next filled states.", "The rest of the states lies in shells that aren't named, such as most elements' outer s, or in no orbital, as between the atoms. At the conduction-band bottom it is so large that the named shells are a poor description. Most metals' empty p shells aren't projected on, so their neighbours' counts and shares take in part of that weight.", "The remaining notes are on the crystal's structure and ground state.", "The crystal's relaxation moved far from the starting structure.", "The crystal's strongest bonds, judged by their lengths, formed layers before its relaxation, and now form a three-dimensional network."]}, "run_times": {"this_property": ["Our DFT code, r²SCAN+rVV10 single point with density of states (10 atoms, 72 k-points, 672-point k-mesh for the density of states): 21 s on 16 vCPUs (AMD EPYC)."]}}